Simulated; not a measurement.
{"formula": "C12H10CdN2O4", "space_group": "I4_122", "property": "orbital make-up of the electronic states", "method": {"name": "r²SCAN+rVV10, with Löwdin's projections of the states", "program": "our DFT code", "known_error": "In our tests on 61 crystals, our DFT code and VASP agreed within 0.05 eV on a centre and 1 point on a share nine times in ten, but another choice of orbitals often changes a share by 10 to 60% of itself, and typically moves a centre by 0.1 eV, or by 0.3 for an early metal's d and 0.7 for a metal's p."}, "notes": ["Our DFT code projects the states on free atoms' orbitals, made orthogonal by Löwdin's method, and our own script averages over energy, so counts and shares are approximate.", "A shell's centre is the mean energy of the middle 80% of its filled states, over all its element's atoms, and its marks are the means around their 10% and 90% points. Its count includes its share of the bonds, so a formally empty shell has one too.", "What a shell has below the lowest energy that is counted, as in the 2s bands of N, O and F, is left out, so its count can be short.", "In our tests against measurement (in arXiv:1505.05245 and arXiv:2007.11150), r²SCAN put the d states of Zn and Cd 1.6 to 3.2 eV too high.", "Energies are from the valence-band top, and states are counted down to −12 eV, or −17 for Cd 4d. A shell may have gaps between its marks, so its centre is a mean and needn't be a level. Weight in a distant band can pull a mark far out, and the centre too.", "The shares of the highest filled and the lowest empty state are means over any states that are degenerate with them. Those within 0.3 eV can differ, since a flatter band nearby can outweigh that state.", "The rest of the states lies in shells that aren't named, such as most elements' outer s, or in no orbital, as between the atoms. Most metals' empty p shells aren't projected on, so their neighbours' counts and shares take in part of that weight.", "The remaining notes are on the crystal's structure and ground state.", "The gap in r²SCAN+rVV10 is typically 20 to 30% too narrow, by our tests."], "values": {"filled_shells": {"N 2p": {"electrons_per_atom": 3.6, "centre_eV": -4.35, "lower_mark_eV": -9.7, "upper_mark_eV": -1.1}, "H 1s": {"electrons_per_atom": 0.7, "centre_eV": -5.9, "lower_mark_eV": -9.8, "upper_mark_eV": -1.7}, "Cd 4d": {"electrons_per_atom": 10.0, "centre_eV": -5.99, "lower_mark_eV": -7.1, "upper_mark_eV": -4.2}, "C 2p": {"electrons_per_atom": 2.7, "centre_eV": -5.1, "lower_mark_eV": -9.8, "upper_mark_eV": -1.3}, "O 2p": {"electrons_per_atom": 4.8, "centre_eV": -2.88, "lower_mark_eV": -7.1, "upper_mark_eV": -0.4}}, "shares_within_0.3_eV_of_the_valence_band_top_percent": {"O 2p": 65, "N 2p": 13, "Cd 4d": 8, "C 2p": 5, "H 1s": 4, "the rest": 5}, "shares_within_0.3_eV_of_the_conduction_band_bottom_percent": {"C 2p": 69, "N 2p": 27, "the rest": 4}, "shares_of_the_highest_filled_state_percent": {"O 2p": 90, "Cd 4d": 9, "the rest": 1}, "shares_of_the_lowest_empty_state_percent": {"C 2p": 69, "N 2p": 27, "the rest": 4}}, "structure": {"cell": {"a": 8.242, "c": 17.449}, "sites": [["N", "8d", 0.199, 0.199, 0], ["H", "8f", 0.0429, 0.25, 0.125], ["H", "16g", 0.0438, 0.133, 0.2964], ["H", "16g", 0.0927, 0.7521, 0.7049], ["Cd", "4a", 0, 0, 0], ["C", "8d", 0.437, 0.437, 0], ["C", "8f", 0.9086, 0.25, 0.125], ["C", "16g", 0.0277, 0.2203, 0.5246], ["C", "16g", 0.1511, 0.166, 0.725], ["O", "16g", 0.1415, 0.6612, 0.3367]], "relaxed_in": "r²SCAN+rVV10", "starting_structure": "a measured one from the Crystallography Open Database"}, "ground_state": {"method": "r²SCAN+rVV10", "program": "our DFT code", "energy_above_hull_meV_per_atom": 193, "magnetic_order": "none"}, "run_times": {"this_property": ["Our DFT code, r²SCAN+rVV10 single point with density of states (58 atoms, 4×4×4 k-mesh, 8×8×8 k-mesh for the density of states): 2.0 min on 16 vCPUs (AMD EPYC)."]}}